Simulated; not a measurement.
{"formula": "Er(HSO4)3", "space_group": "P2_1/c", "property": "band gap under pressure", "method": {"name": "r²SCAN, from cells of slightly less and more volume with the shape and atoms relaxed, at 0 K", "program": "our DFT code", "known_error": "In our tests of r²SCAN on nine mostly stiff crystals without moments, the gap's dE/d ln V was on average 1.0 eV from the measured one and its dE/dP 7 meV per GPa, though a soft crystal's error per GPa can be many times that; none of those tests used our PAW files with 4f in the core."}, "notes": ["With 4f held in the core, the band edges are those of the other electrons, and the real crystal may have a 4f level between them.", "The remaining notes are on the crystal's structure and ground state.", "Er is calculated as trivalent, with its 4f electrons held in the core, so their moment and levels are left out. Its PAW file is pslibrary's, regenerated with an added f projector that was set by agreement with VASP.", "The gap in r²SCAN is usually too narrow, but the 4f levels that are left out, above all Pr's and Tb's, can really lie inside a wide gap, and make the real one narrower still."], "values": {"gap_slope_with_pressure_meV_per_GPa": 91.8, "gap_slope_with_log_volume_eV": -2.37, "least_direct_gap_slope_with_log_volume_eV": -2.33, "hydrostatic_bulk_modulus_GPa": 25.8}, "structure": {"cell": {"a": 5.202, "b": 13.547, "c": 13.242, "beta": 110.67}, "sites": [["Er", "4e", 0.2505, 0.1942, 0.4784], ["H", "4e", 0.0188, 0.5039, 0.3881], ["H", "4e", 0.2204, 0.6526, 0.7835], ["H", "4e", 0.3636, 0.578, 0.3097], ["S", "4e", 0.1152, 0.5605, 0.8909], ["S", "4e", 0.2108, 0.6248, 0.4907], ["S", "4e", 0.4508, 0.7019, 0.2274], ["O", "4e", 0.0188, 0.1945, 0.0458], ["O", "4e", 0.0721, 0.6036, 0.7777], ["O", "4e", 0.1273, 0.0865, 0.5838], ["O", "4e", 0.1394, 0.0451, 0.3807], ["O", "4e", 0.1676, 0.5519, 0.393], ["O", "4e", 0.1764, 0.7118, 0.1459], ["O", "4e", 0.2191, 0.5675, 0.5836], ["O", "4e", 0.3331, 0.213, 0.3169], ["O", "4e", 0.3612, 0.607, 0.967], ["O", "4e", 0.4764, 0.7303, 0.8167], ["O", "4e", 0.4725, 0.6704, 0.5011], ["O", "4e", 0.4884, 0.5944, 0.2708]], "relaxed_in": "r²SCAN", "starting_structure": "a calculated one from the Materials Project"}, "ground_state": {"method": "r²SCAN", "program": "our DFT code", "energy_above_hull_meV_per_atom": 0, "band_gap_eV": 6.86, "magnetic_order_without_4f_moments": "none"}, "notes_on_the_results": {"notes": ["With 2% less and more volume (steps of 0.02 in ln V), and the shape and atoms relaxed, the pressure changes by +0.60 and −0.43 GPa, which is a bulk modulus of 25.8 GPa. Each 1% of volume changes a by 0.14%, b by 0.25% and c by 0.49%, and the angles too.", "The r²SCAN gap changes by +47 meV when squeezed and by −47 meV when stretched, so dE/d ln V is −2.37 eV and dE/dP is 91.8 meV per GPa.", "The least direct gap changes by +47 meV when squeezed and by −47 meV when stretched, so its dE/d ln V is −2.33 eV and its dE/dP is 90.4 meV per GPa."]}, "run_times": {"this_property": ["Our DFT code, r²SCAN relaxation in a fixed cell, 9 runs (76 atoms, 48 k-points): from 61 s (1 step) to 4.3 min (10 steps) on 16 vCPUs, summing to 20 min.", "Our DFT code, r²SCAN single point with band energies, 3 runs (76 atoms, 12 k-points, bands at 19 k-points): 23 to 34 s each on 16 vCPUs (Intel Xeon), summing to 82 s.", "Together these used 5.6 vCPU-hours."]}}